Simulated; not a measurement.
{"formula": "LiMnFeF6", "space_group": "P321", "property": "effective masses", "method": {"name": "r²SCAN+U without spin–orbit coupling or phonons, as the bare bands' conductivity masses, averaged over each edge's carriers at 300 K", "program": "The DFT code and BoltzTraP2 26.3.1"}, "notes": ["A carrier's mass is the harmonic mean over directions.", "The distance to the next band is the least at one k-point, among the states within 0.1 eV of the edge.", "A density-of-states mass is that of one band with both spins which would hold as many carriers.", "The moments are held in their order, which a real crystal may have lost at 300 K. Another order, even of nearly the same energy, can halve or double a heavy mass.", "Values are capped at 50 mₑ. A heavier mass is only rough, and the interpolation's noise can make it far too light.", "These masses can depend strongly on the U, and with the same U two codes differed by a quarter in one of our tests. Real carriers in such a crystal may hop as small polarons, which are left out.", "Coordinates of k are in the reciprocal axes of the conventional cell.", "The remaining notes are on the crystal's structure and ground state.", "In our tests on five chlorides and bromides, the gap in r²SCAN with a U was up to 1.5 eV too narrow. We have tested no fluoride, whose gap may be several eV too narrow.", "r²SCAN+U can choose the wrong magnetic order, or give one to a crystal that really has none."], "caution": "Some of these results are doubtful; see the notes after them.", "structure": {"cell": {"a": 8.715, "c": 4.721}, "sites": [["Li", "3e", 0.2959, 0, 0], ["Mn", "3f", 0.6367, 0, 0.5], ["Fe", "1b", 0, 0, 0.5], ["Fe", "2d", "1/3", "2/3", 0.9997], ["F", "6g", 0.0993, 0.8849, 0.7271], ["F", "6g", 0.1213, 0.5415, 0.7697], ["F", "6g", 0.2213, 0.7689, 0.2265]], "relaxed_in": "r²SCAN+U (U = 1.7 eV on Mn and 2.5 eV on Fe)", "starting_structure": "a calculated one from the Materials Project"}, "values": {"electron_mass_mₑ": "over 50", "electron_masses_by_direction_mₑ": {"in the ab plane": "over 50", "along c": "over 50"}, "electron_density_of_states_mass_mₑ": 33, "effective_density_of_conduction_states_at_300_K_per_cm3": 4.8e+21, "conduction_bottom_at": "near k = (0.02, 0, 0.11)", "distance_to_the_next_conduction_band_of_its_spin_eV": 0.0, "distance_to_the_conduction_bottom_of_the_other_spin_eV": 3.16, "hole_mass_mₑ": 10, "hole_masses_by_direction_mₑ": {"in the ab plane": 14, "along c": 6.7}, "hole_density_of_states_mass_mₑ": 6.4, "effective_density_of_valence_states_at_300_K_per_cm3": 4e+20, "valence_top_at": "near k = (0.02, 0, 0.11)", "distance_to_the_next_valence_band_of_its_spin_eV": 0.0, "distance_to_the_valence_top_of_the_other_spin_eV": 1.98}, "ground_state": {"method": "r²SCAN+U", "program": "dft", "energy_above_hull_meV_per_atom": 12, "magnetic_order": "ferrimagnetic"}, "notes_on_the_results": {"notes": ["Electrons, whose edge lies at a point near k = (0.02, 0, 0.11): 310 mₑ in the ab plane and 130 along c, with a harmonic mean of 210. Their density-of-states mass, that of one band with both spins which would hold as many carriers as all their valleys do, is 33.0 mₑ. At the edge's own wavevector, the next band of its spin lies 0.04 eV higher. Among the states within 0.1 eV of the edge, that vertical distance falls to zero. The other spin's edge lies about 3.16 eV higher.", "The remaining notes are on the crystal's structure and ground state.", "The crystal lies 12 meV per atom above another structure of this formula, one from the Materials Project in space group P321 too but with its atoms arranged differently."], "on_the_method": {"known_error": "We have no test on magnets or on bands as narrow as its electrons' and holes', whose masses depend strongly on the functional and the U, and whose real carriers often hop as small polarons."}}, "run_times": {"this_property": ["r²SCAN+U single point with band energies, 7 runs (27 atoms, 180 k-points, spin-polarised): from 30 s (bands at 1 k-point) to 2.0 min (bands at 160 k-points) on 16 vCPUs (AMD EPYC), summing to 8.9 min.", "BoltzTraP2, band interpolation and Boltzmann transport (27 atoms, 15 bands, 164 irreducible k-points): 7 s on 4 vCPUs (AMD EPYC).", "Together these used 2.4 vCPU-hours."]}}